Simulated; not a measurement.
{"formula": "AlTc3O12", "space_group": "R3c", "property": "relaxed structure and formation energy", "method": {"name": "r²SCAN", "program": "dft", "known_error": "On oxides and halides in our tests, it missed measured formation enthalpies by 0.07 eV per atom and volumes by 1% on average. Its competing phases and elements may have used any of our builds. Put on one zero, their energies agreed within 0.13 meV per atom in nine of ten, but about one magnetic run in fifty ended in another state."}, "notes": ["A learned potential took the relaxation's first steps, and DFT finished it. No distortion of lower symmetry was looked for, except any that an order of spins or orbitals brings, so the crystal may be unstable against one.", "The hull is built from a list of measured and predicted phases of these elements, in the same method. Most of those were relaxed by a learned potential and then loosely by DFT, which in a few left the potential's cell as it was.", "In our tests the cohesive energies of 22 transition metals missed by 0.4 eV per atom on average, and a compound carries its elements' errors in proportion.", "The density takes Tc's mass number as 98.", "A label such as O1 counts that element's sites, in the structure's order.", "The formation energy is relative to fcc Al, hcp Tc and O₂ molecules.", "Our list of phases has no other structure of this formula, so none was compared.", "Technetium has no stable isotope, so this crystal is radioactive.", "The gap in r²SCAN is typically 20 to 30% too narrow, by our tests."], "values": {"formation_energy_eV_per_atom": -1.726, "energy_above_hull_meV_per_atom": 0, "cohesive_energy_eV_per_atom": 5.26, "band_gap_eV": 3.65, "gap_is_direct": false, "least_direct_gap_eV": 3.67, "density_g_per_cm3": 3.17, "volume_Å3_per_atom": 16.78, "magnetic_order": "none", "dimensions_of_bonding": 3, "is_polar": true, "nearest_neighbours_Å": {"Tc–O": 1.67, "Al–O": 1.88}, "neighbours": {"Al": "6 O (3 at 1.88 and 3 at 1.89 Å) [AlO₆ octahedron]", "Tc": "4 O at 1.67 to 1.76 Å [TcO₄ tetrahedron]", "O1": "1 Tc at 1.76 Å and 1 Al at 1.89 Å (Tc–O–Al 145°)", "O2": "1 Tc at 1.67 Å", "O3": "1 Tc at 1.68 Å", "O4": "1 Tc at 1.75 Å and 1 Al at 1.88 Å (Tc–O–Al 152°)"}, "shortest_distances_of_other_pairs_Å": {"Al–Tc": 3.48}, "lowest_mixture_of_other_formulas": [{"formula": "Tc2O7", "space_group": "Pbca", "share_of_atoms": 0.844, "formation_energy_eV_per_atom": -1.381, "structure_is_from": "the Materials Project"}, {"formula": "Al2O3", "space_group": "R-3c", "share_of_atoms": 0.156, "formation_energy_eV_per_atom": -3.308, "structure_is_from": "the Materials Project"}], "energy_above_that_mixture_meV_per_atom": -44}, "structure": {"cell": {"a": 8.34, "c": 26.735}, "sites": [["Al", "6a", 0, 0, 0], ["Tc", "18b", 0.0106, 0.3055, 0.0903], ["O", "18b", 0.0744, 0.2123, 0.0403], ["O", "18b", 0.1779, 0.4215, 0.4017], ["O", "18b", 0.1898, 0.3907, 0.2931], ["O", "18b", 0.204, 0.4575, 0.1257]], "relaxed_in": "r²SCAN", "before_relaxation": {"source": "a guess, made by putting other elements into another crystal's structure, and relaxing or resizing it with learned potentials", "space_group": "R3c", "cell": {"a": 8.387, "c": 26.689}, "sites": [["Al", "6a", 0, 0, 0], ["Tc", "18b", 0.0141, 0.3104, 0.089], ["O", "18b", 0.076, 0.2114, 0.0401], ["O", "18b", 0.1757, 0.4107, 0.3986], ["O", "18b", 0.1874, 0.3794, 0.2915], ["O", "18b", 0.2041, 0.4589, 0.1256]]}}, "notes_on_the_results": {"notes": ["Through its 6 O, Al shares corners with 6 Tc. Through its 4 O, Tc shares corners with 2 Al.", "The relaxed crystal is itself among the listed phases, one built by analogy with a form of InTc₃O₁₂.", "No moments survive from a start with parallel spins.", "The band gap is indirect, from the zone-boundary point k = (0, 0.5, 1) to Γ. The least direct gap lies at the zone-boundary point k = (0, 0.5, 1). Here k is in the reciprocal axes of the conventional cell."]}, "run_times": {"relaxation_and_ground_state": ["The learned potential PET-MAD, first guess at the structure, which DFT may not use (32 atoms): 19 s on 4 vCPUs (AMD EPYC).", "r²SCAN single point (32 atoms, 25 k-points, spin-polarised): 57 s on 4 vCPUs (Intel Xeon).", "r²SCAN single point (32 atoms, 108 k-points): 17 s on 16 vCPUs (Intel Xeon).", "r²SCAN relaxation (32 atoms, 25 k-points, 7 steps): 8 s on 16 vCPUs (AMD EPYC).", "r²SCAN single point with band energies, 2 runs (32 atoms, 25 k-points): 20 s (bands at 17 k-points) and 22 s (bands at 28 k-points) on 16 vCPUs (Intel Xeon).", "Together these used 23 vCPU-minutes."]}}